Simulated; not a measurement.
{"material": "Pb(001) on InTaO₄(010) (wolframite structure)", "family": "metal films on oxides and halides", "design": {"metal": "Pb(001)", "substrate": "InTaO4(010)"}, "interface": "Pb(001) on InTaO₄(010) (wolframite structure)", "metal_structure": "fcc", "model": "A clean film on a clean face, at 0 K. It is strained to a common cell with at least six of its atoms to a layer, and never to a smaller one or a multiple of that, even where the two lattices match, so it usually meets the face at many different sites. The work of adhesion is the work to part them, or twice the metal's surface energy if that is less. The contact angle follows from it by the Young–Dupré equation.", "method": "r²SCAN+rVV10 with PAW at 450 eV, in the DFT code. The learned potential PET-MAD searched for the face's reconstruction and the film's placing, and DFT relaxed the lowest that it found, with the ceramic's lower half held and the film's outer layers rigid. There is no dipole correction. Each material's crystal and surface energy, and an insulator's band edges, were calculated once beforehand, and aren't among this design's timed runs.", "check_against_measurements": {"summary": "The work of adhesion was compared with published wetting, mostly read at second hand (Harding 1970, Ogino 1973, Li 1992, Gladkikh 2015, and others). Nearly all is of liquid drops, whose works were divided by 0.78, the median ratio of the liquids' measured tensions to the calculated surface energies. On 46 pairs, changes were 0.73 J/m² off, against 0.84 for predicting none, but changes of substrate alone were no better than predicting none, and Fe, Co and Ni on silica came out about 1 J/m² too low. So the least change is supported only for a change of metal. A single contact angle, fitted to all pairs, does better, at 0.60. Pairs that reacted in the laboratory were left out, though some are allowed here, such as Ti on MgO. The angle was not scored, and the height and the barrier are unchecked. Three pairs that were found later, on Y₂O₃ and BaTiO₃, were missed by 0.4 to 0.6 J/m², and leave those figures nearly as they are. Only 16 of the listed crystals were compared, so the rest are unchecked, as are films of Sb, Bi and compounds.", "properties": {"work of adhesion": {"bar": "missed, with an error in a change of 0.73 J/m² where at most 0.45 was allowed, and 73% of signs right where 80% were needed", "least_change_taken_as_resolved": "0.8 J/m²"}}, "failed": {"a work of adhesion's change between two substrates": "an error in a change of 0.68 J/m², against a bar of 0.45 and 0.60 for predicting no change"}}, "warnings": ["There is no Hubbard U, and no spin unless the metal is a magnet, so electrons that pass to the oxide's cations are poorly described."], "work_of_adhesion_J_per_m2": 0.64, "work_to_part_J_per_m2": 0.64, "work_to_part_before_sides_relax_J_per_m2": 0.83, "work_to_part_by_PET_MAD_J_per_m2": 0.35, "given_back_as_sides_relax_J_per_m2": {"film": 0.04, "ceramic": 0.15}, "contact_angle_degrees": 68, "metal_surface_energy_J_per_m2": 0.47, "ceramic_surface_energy_mean_of_both_faces_J_per_m2": 1.17, "first_layer_above_highest_ceramic_atom_angstrom": 2.4, "first_layer_to_nearest_ceramic_atom": {"Pb–O": {"least_angstrom": 2.5, "mean_angstrom": 2.86, "film_atoms": 10, "film_atoms_near_the_least": 4, "near_means_within_angstrom": 0.35}, "Pb–In": {"least_angstrom": 3.05, "mean_angstrom": 3.44, "film_atoms": 10, "film_atoms_near_the_least": 4, "near_means_within_angstrom": 0.35}, "Pb–Ta": {"least_angstrom": 3.68, "mean_angstrom": 4.21, "film_atoms": 10, "film_atoms_near_the_least": 4, "near_means_within_angstrom": 0.35}}, "in_the_top_angstrom_of_a_cell_of_the_bare_face": "2 O and 1 In", "area_angstrom2": 124.5, "film_principal_strains": [0.0424, -0.0268], "angle_as_laid_between_film_shortest_in_plane_bond_and_face_shortest_repeat_degrees": 8.7, "k_mesh": [3, 2, 1], "electron_barrier_with_HSE06_edges_eV": 2.01, "ceramic_HSE06_gap_on_its_mesh_eV": 5.46, "barrier_range_over_the_middle_atoms_eV": 0.1, "barrier_definition": "The bulk's HSE06 conduction edge, lined up on the electrostatic potential at the slab's middle atoms, less the slab's r²SCAN+rVV10 Fermi level. The range is the span of those atoms' line-ups. That span is between single sites of a thin, relaxed slab, and isn't the mean's error. In 173 test designs the innermost atoms alone moved the mean by at most about 0.25 eV.", "bulk_HSE06_and_r2SCAN_edges_seconds_on_16_CPUs": 35, "crystals": ["InTaO₄ is indexed in P2/c, with a = 4.831 Å, b = 5.777 Å, c = 5.155 Å, β = 91.3°, as DFT relaxed it. It started from the Crystallography Open Database's entry 4329321, which PET-MAD relaxed first."], "structure_relaxed_by_PET_MAD": {"cell_angstrom": [[-4.936, -9.66, 0.0], [10.419, -4.83, 0.0], [0.0, 0.0, 31.259]], "elements": ["O", "O", "O", "O", "O", "O", "O", "O", "O", "O", "In", "In", "In", "In", "In", "Ta", "Ta", "Ta", "Ta", "Ta", "O", "O", "O", "O", "O", "O", "O", "O", "O", "O", "O", "O", "O", "O", "O", "O", "O", "O", "O", "O", "Ta", "Ta", "Ta", "Ta", "Ta", "In", "In", "In", "In", "In", "O", "O", "O", "O", "O", "O", "O", "O", "O", "O", "O", "O", "O", "O", "O", "O", "O", "O", "O", "O", "In", "In", "In", "In", "In", "Ta", "Ta", "Ta", "Ta", "Ta", "O", "O", "O", "O", "O", "O", "O", "O", "O", "O", "O", "O", "O", "O", "O", "O", "O", "O", "O", "O", "Ta", "Ta", "Ta", "Ta", "Ta", "In", "In", "In", "In", "In", "O", "O", "O", "O", "O", "O", "O", "O", "O", "O", "Pb", "Pb", "Pb", "Pb", "Pb", "Pb", "Pb", "Pb", "Pb", "Pb", "Pb", "Pb", "Pb", "Pb", "Pb", "Pb", "Pb", "Pb", "Pb", "Pb", "Pb", "Pb", "Pb", "Pb", "Pb", "Pb", "Pb", "Pb", "Pb", "Pb", "Pb", "Pb", "Pb", "Pb", "Pb", "Pb", "Pb", "Pb", "Pb", "Pb"], "positions_angstrom": [[3.08, -8.403, 5.5], [-2.074, -8.403, 5.5], [2.971, -3.574, 5.5], [8.235, -8.403, 5.5], [3.19, -13.233, 5.5], [4.984, -6.083, 5.501], [-0.171, -6.083, 5.501], [-0.061, -10.913, 5.501], [-0.28, -1.253, 5.501], [5.094, -10.913, 5.501], [1.51, -9.658, 6.025], [-3.645, -9.658, 6.025], [1.401, -4.828, 6.025], [6.665, -9.658, 6.025], [6.555, -4.828, 6.025], [4.032, -7.243, 6.626], [-1.123, -7.243, 6.626], [3.923, -2.413, 6.626], [-1.232, -2.413, 6.626], [4.142, -12.073, 6.626], [0.461, -8.306, 7.151], [5.726, -13.135, 7.151], [0.352, -3.476, 7.151], [5.616, -8.306, 7.151], [5.506, -3.476, 7.151], [2.448, -6.182, 7.151], [-2.707, -6.182, 7.151], [2.338, -1.352, 7.151], [7.603, -6.182, 7.151], [2.557, -11.011, 7.151], [4.988, -6.201, 8.292], [-0.166, -6.201, 8.292], [-0.057, -11.031, 8.292], [-0.276, -1.372, 8.292], [5.098, -11.031, 8.292], [3.074, -8.287, 8.292], [-2.081, -8.287, 8.292], [2.964, -3.458, 8.292], [8.229, -8.287, 8.292], [3.183, -13.117, 8.292], [1.454, -7.245, 8.741], [-3.701, -7.245, 8.741], [1.344, -2.415, 8.741], [6.608, -7.245, 8.741], [1.563, -12.075, 8.741], [4.085, -9.66, 9.555], [-1.07, -9.66, 9.555], [3.976, -4.83, 9.555], [-1.179, -4.83, 9.555], [9.13, -4.83, 9.555], [2.204, -5.992, 9.925], [-2.951, -5.992, 9.925], [2.095, -1.162, 9.925], [7.359, -5.992, 9.925], [2.314, -10.822, 9.925], [0.702, -8.497, 9.925], [5.966, -13.327, 9.925], [0.592, -3.668, 9.925], [5.857, -8.497, 9.925], [5.747, -3.668, 9.925], [3.277, -8.504, 11.297], [-1.865, -8.498, 11.312], [3.164, -3.66, 11.302], [8.433, -8.499, 11.298], [3.393, -13.333, 11.31], [4.787, -5.995, 11.294], [-0.372, -5.991, 11.304], [-0.271, -10.812, 11.306], [-0.489, -1.157, 11.306], [4.885, -10.826, 11.314], [1.508, -9.664, 11.625], [-3.651, -9.651, 11.608], [1.393, -4.822, 11.63], [6.671, -9.677, 11.618], [6.554, -4.829, 11.63], [4.034, -7.251, 12.467], [-1.1, -7.253, 12.49], [3.911, -2.406, 12.48], [-1.246, -2.412, 12.479], [4.125, -12.073, 12.493], [0.54, -8.275, 12.92], [5.783, -13.114, 12.915], [0.391, -3.433, 12.917], [5.661, -8.314, 12.898], [5.525, -3.461, 12.913], [2.426, -6.184, 12.91], [-2.75, -6.224, 12.918], [2.264, -1.356, 12.908], [7.536, -6.217, 12.922], [2.49, -11.05, 12.912], [4.997, -6.213, 14.087], [-0.135, -6.165, 14.083], [-0.077, -11.014, 14.117], [-0.324, -1.328, 14.126], [5.083, -11.047, 14.132], [3.09, -8.306, 14.108], [-2.039, -8.312, 14.136], [2.94, -3.434, 14.097], [8.229, -8.344, 14.087], [3.162, -13.148, 14.1], [1.487, -7.224, 14.53], [-3.692, -7.278, 14.495], [1.326, -2.345, 14.505], [6.593, -7.311, 14.503], [1.54, -12.083, 14.545], [4.069, -9.682, 15.331], [-1.02, -9.661, 15.383], [3.977, -4.817, 15.214], [-1.154, -4.848, 15.314], [9.058, -4.817, 15.366], [2.369, -6.067, 15.746], [-2.851, -6.088, 15.728], [2.151, -1.211, 15.74], [7.469, -6.213, 15.779], [2.379, -10.916, 15.724], [0.617, -8.32, 15.761], [5.912, -13.276, 15.734], [0.472, -3.534, 15.74], [5.742, -8.438, 15.733], [5.627, -3.618, 15.727], [-1.127, -16.575, 18.137], [-0.735, -13.248, 18.27], [-0.362, -9.909, 18.366], [-4.793, -16.151, 18.073], [2.618, -17.056, 18.026], [3.206, -13.677, 18.257], [3.602, -10.29, 18.36], [-4.27, -12.813, 18.146], [6.641, -14.216, 17.963], [2.121, -20.405, 18.126], [-3.105, -18.067, 20.476], [-2.729, -14.739, 20.564], [-2.316, -11.315, 20.667], [-1.833, -7.882, 20.556], [0.592, -18.471, 20.63], [1.0, -15.153, 20.43], [1.411, -11.797, 20.477], [4.149, -19.036, 20.597], [4.606, -15.666, 20.571], [5.151, -12.297, 20.614], [-1.067, -16.602, 23.282], [-0.628, -13.222, 23.282], [-0.19, -9.841, 23.282], [-4.687, -16.119, 23.282], [2.552, -17.086, 23.282], [2.991, -13.705, 23.282], [3.43, -10.324, 23.282], [-4.248, -12.739, 23.282], [6.61, -14.188, 23.282], [2.113, -20.466, 23.282], [-3.096, -18.052, 25.759], [-2.658, -14.671, 25.759], [-2.219, -11.29, 25.759], [-1.78, -7.909, 25.759], [0.523, -18.534, 25.759], [0.962, -15.154, 25.759], [1.401, -11.773, 25.759], [4.142, -19.017, 25.759], [4.581, -15.637, 25.759], [5.02, -12.256, 25.759]]}, "structure_relaxed_by_DFT": {"cell_angstrom": [[-4.936, -9.66, 0.0], [10.419, -4.83, 0.0], [0.0, 0.0, 31.259]], "elements": ["O", "O", "O", "O", "O", "O", "O", "O", "O", "O", "In", "In", "In", "In", "In", "Ta", "Ta", "Ta", "Ta", "Ta", "O", "O", "O", "O", "O", "O", "O", "O", "O", "O", "O", "O", "O", "O", "O", "O", "O", "O", "O", "O", "Ta", "Ta", "Ta", "Ta", "Ta", "In", "In", "In", "In", "In", "O", "O", "O", "O", "O", "O", "O", "O", "O", "O", "O", "O", "O", "O", "O", "O", "O", "O", "O", "O", "In", "In", "In", "In", "In", "Ta", "Ta", "Ta", "Ta", "Ta", "O", "O", "O", "O", "O", "O", "O", "O", "O", "O", "O", "O", "O", "O", "O", "O", "O", "O", "O", "O", "Ta", "Ta", "Ta", "Ta", "Ta", "In", "In", "In", "In", "In", "O", "O", "O", "O", "O", "O", "O", "O", "O", "O", "Pb", "Pb", "Pb", "Pb", "Pb", "Pb", "Pb", "Pb", "Pb", "Pb", "Pb", "Pb", "Pb", "Pb", "Pb", "Pb", "Pb", "Pb", "Pb", "Pb", "Pb", "Pb", "Pb", "Pb", "Pb", "Pb", "Pb", "Pb", "Pb", "Pb", "Pb", "Pb", "Pb", "Pb", "Pb", "Pb", "Pb", "Pb", "Pb", "Pb"], "positions_angstrom": [[3.08, -8.403, 5.5], [-2.074, -8.403, 5.5], [2.971, -3.574, 5.5], [8.235, -8.403, 5.5], [3.19, -13.233, 5.5], [4.984, -6.083, 5.501], [-0.171, -6.083, 5.501], [-0.061, -10.913, 5.501], [-0.28, -1.253, 5.501], [5.094, -10.913, 5.501], [1.51, -9.658, 6.025], [-3.645, -9.658, 6.025], [1.401, -4.828, 6.025], [6.665, -9.658, 6.025], [6.555, -4.828, 6.025], [4.032, -7.243, 6.626], [-1.123, -7.243, 6.626], [3.923, -2.413, 6.626], [-1.232, -2.413, 6.626], [4.142, -12.073, 6.626], [0.461, -8.306, 7.151], [5.726, -13.135, 7.151], [0.352, -3.476, 7.151], [5.616, -8.306, 7.151], [5.506, -3.476, 7.151], [2.448, -6.182, 7.151], [-2.707, -6.182, 7.151], [2.338, -1.352, 7.151], [7.603, -6.182, 7.151], [2.557, -11.011, 7.151], [4.988, -6.201, 8.292], [-0.166, -6.201, 8.292], [-0.057, -11.031, 8.292], [-0.276, -1.372, 8.292], [5.098, -11.031, 8.292], [3.074, -8.287, 8.292], [-2.081, -8.287, 8.292], [2.964, -3.458, 8.292], [8.229, -8.287, 8.292], [3.183, -13.117, 8.292], [1.454, -7.245, 8.741], [-3.701, -7.245, 8.741], [1.344, -2.415, 8.741], [6.608, -7.245, 8.741], [1.563, -12.075, 8.741], [4.085, -9.66, 9.555], [-1.07, -9.66, 9.555], [3.976, -4.83, 9.555], [-1.179, -4.83, 9.555], [9.13, -4.83, 9.555], [2.204, -5.992, 9.925], [-2.951, -5.992, 9.925], [2.095, -1.162, 9.925], [7.359, -5.992, 9.925], [2.314, -10.822, 9.925], [0.702, -8.497, 9.925], [5.966, -13.327, 9.925], [0.592, -3.668, 9.925], [5.857, -8.497, 9.925], [5.747, -3.668, 9.925], [3.277, -8.494, 11.276], [-1.871, -8.499, 11.277], [3.166, -3.664, 11.286], [8.432, -8.489, 11.276], [3.392, -13.325, 11.28], [4.787, -5.997, 11.276], [-0.369, -5.999, 11.266], [-0.269, -10.826, 11.284], [-0.487, -1.162, 11.281], [4.89, -10.825, 11.283], [1.509, -9.666, 11.643], [-3.649, -9.657, 11.633], [1.392, -4.825, 11.651], [6.667, -9.665, 11.641], [6.553, -4.826, 11.647], [4.028, -7.243, 12.472], [-1.1, -7.256, 12.472], [3.924, -2.417, 12.486], [-1.247, -2.407, 12.48], [4.13, -12.072, 12.483], [0.521, -8.289, 12.897], [5.783, -13.107, 12.894], [0.384, -3.439, 12.902], [5.654, -8.296, 12.893], [5.542, -3.454, 12.898], [2.415, -6.195, 12.894], [-2.736, -6.213, 12.89], [2.278, -1.368, 12.899], [7.544, -6.204, 12.907], [2.509, -11.041, 12.895], [4.983, -6.184, 14.081], [-0.139, -6.166, 14.034], [-0.075, -11.02, 14.092], [-0.307, -1.324, 14.091], [5.101, -11.017, 14.084], [3.088, -8.305, 14.086], [-2.052, -8.313, 14.086], [2.952, -3.459, 14.092], [8.222, -8.329, 14.062], [3.19, -13.135, 14.078], [1.474, -7.238, 14.527], [-3.688, -7.257, 14.48], [1.335, -2.366, 14.498], [6.588, -7.274, 14.507], [1.558, -12.077, 14.544], [4.086, -9.67, 15.332], [-1.046, -9.664, 15.358], [3.974, -4.818, 15.32], [-1.153, -4.846, 15.279], [9.088, -4.812, 15.367], [2.301, -6.069, 15.738], [-2.834, -6.07, 15.688], [2.132, -1.21, 15.729], [7.464, -6.168, 15.75], [2.378, -10.887, 15.708], [0.596, -8.344, 15.73], [5.921, -13.246, 15.714], [0.457, -3.543, 15.706], [5.761, -8.42, 15.731], [5.687, -3.615, 15.721], [-0.956, -16.585, 18.041], [-0.87, -13.22, 18.2], [-0.382, -9.813, 18.331], [-4.854, -16.078, 18.071], [2.618, -17.078, 18.055], [3.239, -13.724, 18.246], [3.65, -10.347, 18.309], [-4.302, -12.807, 18.17], [6.652, -14.276, 17.937], [2.113, -20.385, 18.143], [-3.006, -18.065, 20.299], [-2.716, -14.771, 20.455], [-2.311, -11.276, 20.636], [-1.873, -7.846, 20.53], [0.61, -18.478, 20.594], [0.97, -15.091, 20.341], [1.344, -11.774, 20.303], [4.114, -19.034, 20.635], [4.646, -15.67, 20.594], [5.155, -12.341, 20.562], [-1.061, -16.605, 23.158], [-0.623, -13.225, 23.158], [-0.184, -9.844, 23.158], [-4.681, -16.122, 23.158], [2.558, -17.088, 23.158], [2.997, -13.708, 23.158], [3.436, -10.327, 23.158], [-4.242, -12.742, 23.158], [6.616, -14.19, 23.158], [2.119, -20.469, 23.158], [-3.09, -18.054, 25.634], [-2.652, -14.674, 25.634], [-2.213, -11.293, 25.634], [-1.774, -7.912, 25.634], [0.529, -18.537, 25.634], [0.968, -15.156, 25.634], [1.406, -11.776, 25.634], [4.148, -19.02, 25.634], [4.587, -15.64, 25.634], [5.026, -12.259, 25.634]]}, "run_times": ["search of a film's placings with PET-MAD (160 atoms): 104 s on 16 vCPUs (AMD EPYC).", "r²SCAN+rVV10 relaxation of a slab, 5 runs (40 to 160 atoms): 30 to 592 s each on 16 vCPUs (AMD EPYC).", "r²SCAN+rVV10 levels of a slab (160 atoms): 121 s on 16 vCPUs (AMD EPYC)."]}